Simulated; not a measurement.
{"series": "Core levels after adsorption of ammonia and the primary amines, RNH2, on bare Si(100), with buckled dimers (p(2×2))", "what_changes": "the group R", "about": "These values are gathered from the members' own records, and the series may have further members that aren't given here. A pair of members is compared in the methods that have both. The methods disagree on it if two put it in opposite orders, each by more than any stated margin, and it's otherwise too close to tell if one is within that margin. Signs are counted likewise. A percentage is null where the mean size is within the margin. Agreement between methods doesn't show that they're right.", "quantities": [{"quantity": "N 1s binding energy from the clean face's vacuum level, in eV", "methods_and_checks": ["Plane-wave PAW DFT in VASP 6.6.1, as the difference of total energies with and without a core hole, corrected on a surface for the hole's periodic images. Each functional takes the same structure, which r²SCAN+rVV10 in our DFT code relaxed, mostly from a learned potential's proposal. Each element's binding energies are tied to one measured line, so the functionals' agreement on their size shows little, and it's their changes between members that test them. The runs have a frozen core, and on our test molecules r²SCAN's 2p shifts of Al, Si, P and S were on average 6 to 7% larger than all-electron PySCF's, by up to 0.6 eV, and some metals' were off by as large a share or more. A small shift whose initial- and final-state parts nearly cancel can be off by a larger one. A member with unlike atoms of an element gives the sort that its note names. Unless the quantity names an element, that atom can be of another element from one member to the next, as the one that binds comes first. Outside metals each face has its own zero, its vacuum level, so a change of binding energy between faces includes that of their potentials, and spectra wouldn't show it as it stands. Members can differ in their site and coverage, and their own records have the known errors."], "members": [{"member": "NH3", "note": "1s of N in NH3, bonded to 3 H, and to Si of the surface", "r²SCAN": 406.9, "HSE06": 406.89, "PBEsol": 406.69}, {"member": "MeNH2", "note": "1s of N in MeNH2, bonded to 2 H and C, and to Si of the surface", "r²SCAN": 406.6, "HSE06": 406.63, "PBEsol": 406.48}, {"member": "EtNH2", "note": "1s of N in EtNH2, bonded to 2 H and C, and to Si of the surface", "r²SCAN": 406.44, "HSE06": 406.48, "PBEsol": 406.33}, {"member": "tBuNH2", "note": "1s of N in tBuNH2, bonded to 2 H and C, and to Si of the surface", "r²SCAN": 405.98, "HSE06": 406.03, "PBEsol": 405.87}, {"member": "aniline", "note": "1s of N in aniline, bonded to 2 H and C, and to Si of the surface", "r²SCAN": 406.58, "HSE06": 406.59, "PBEsol": 406.46}], "agreement": {"margin": 0.1, "all methods": {"on_each_member's_sign": {"agree": 5, "disagree": 0}, "on_each_pair's_order": {"agree": 9, "disagree": 0, "too_close_to_tell": 1}}, "HSE06 against r²SCAN": {"on_each_member's_sign": {"agree": 5, "disagree": 0}, "on_each_pair's_order": {"agree": 9, "disagree": 0, "too_close_to_tell": 1}, "mean_difference": 0.024, "mean_absolute_difference_as_percent_of_the_mean_size": 0.0, "mean_absolute_difference_in_changes_between_members_as_percent_of_their_mean_size": 7.5}, "PBEsol against r²SCAN": {"on_each_member's_sign": {"agree": 5, "disagree": 0}, "on_each_pair's_order": {"agree": 9, "disagree": 0, "too_close_to_tell": 1}, "mean_difference": -0.134, "mean_absolute_difference_as_percent_of_the_mean_size": 0.0, "mean_absolute_difference_in_changes_between_members_as_percent_of_their_mean_size": 10.5}}}, {"quantity": "shift of the named atom's line from the free molecule's, in eV", "methods_and_checks": ["Plane-wave PAW DFT in VASP 6.6.1, as the difference of total energies with and without a core hole, corrected on a surface for the hole's periodic images. Each functional takes the same structure, which r²SCAN+rVV10 in our DFT code relaxed, mostly from a learned potential's proposal. Each element's binding energies are tied to one measured line, so the functionals' agreement on their size shows little, and it's their changes between members that test them. The runs have a frozen core, and on our test molecules r²SCAN's 2p shifts of Al, Si, P and S were on average 6 to 7% larger than all-electron PySCF's, by up to 0.6 eV, and some metals' were off by as large a share or more. A small shift whose initial- and final-state parts nearly cancel can be off by a larger one. A member with unlike atoms of an element gives the sort that its note names. Unless the quantity names an element, that atom can be of another element from one member to the next, as the one that binds comes first. Outside metals each face has its own zero, its vacuum level, so a change of binding energy between faces includes that of their potentials, and spectra wouldn't show it as it stands. Members can differ in their site and coverage, and their own records have the known errors."], "members": [{"member": "NH3", "note": "1s of N in NH3, bonded to 3 H, and to Si of the surface; counted from free NH3's N bonded to 3 H", "r²SCAN": 1.38, "HSE06": 1.37, "PBEsol": 1.17}, {"member": "MeNH2", "note": "1s of N in MeNH2, bonded to 2 H and C, and to Si of the surface; counted from free MeNH2's N bonded to 2 H and C", "r²SCAN": 1.51, "HSE06": 1.51, "PBEsol": 1.34}, {"member": "EtNH2", "note": "1s of N in EtNH2, bonded to 2 H and C, and to Si of the surface; counted from free EtNH2's N bonded to 2 H and C", "r²SCAN": 1.58, "HSE06": 1.59, "PBEsol": 1.42}, {"member": "tBuNH2", "note": "1s of N in tBuNH2, bonded to 2 H and C, and to Si of the surface; counted from free tBuNH2's N bonded to 2 H and C", "r²SCAN": 1.45, "HSE06": 1.49, "PBEsol": 1.3}, {"member": "aniline", "note": "1s of N in aniline, bonded to 2 H and C, and to Si of the surface; counted from free aniline's N bonded to 2 H and C", "r²SCAN": 1.29, "HSE06": 1.32, "PBEsol": 1.15}], "agreement": {"margin": 0.1, "all methods": {"on_each_member's_sign": {"agree": 5, "disagree": 0}, "on_each_pair's_order": {"agree": 5, "disagree": 0, "too_close_to_tell": 5}}, "HSE06 against r²SCAN": {"on_each_member's_sign": {"agree": 5, "disagree": 0}, "on_each_pair's_order": {"agree": 5, "disagree": 0, "too_close_to_tell": 5}, "mean_difference": 0.014, "mean_absolute_difference_as_percent_of_the_mean_size": 1.2, "mean_absolute_difference_in_changes_between_members_as_percent_of_their_mean_size": 18.3}, "PBEsol against r²SCAN": {"on_each_member's_sign": {"agree": 5, "disagree": 0}, "on_each_pair's_order": {"agree": 6, "disagree": 0, "too_close_to_tell": 4}, "mean_difference": -0.166, "mean_absolute_difference_as_percent_of_the_mean_size": 11.5, "mean_absolute_difference_in_changes_between_members_as_percent_of_their_mean_size": 22.5}}}, {"quantity": "shift from the substrate's own line, of a surface atom that the species has changed, in eV", "methods_and_checks": ["Plane-wave PAW DFT in VASP 6.6.1, as the difference of total energies with and without a core hole, corrected on a surface for the hole's periodic images. Each functional takes the same structure, which r²SCAN+rVV10 in our DFT code relaxed, mostly from a learned potential's proposal. Each element's binding energies are tied to one measured line, so the functionals' agreement on their size shows little, and it's their changes between members that test them. The runs have a frozen core, and on our test molecules r²SCAN's 2p shifts of Al, Si, P and S were on average 6 to 7% larger than all-electron PySCF's, by up to 0.6 eV, and some metals' were off by as large a share or more. A small shift whose initial- and final-state parts nearly cancel can be off by a larger one. A member with unlike atoms of an element gives the sort that its note names. Unless the quantity names an element, that atom can be of another element from one member to the next, as the one that binds comes first. Outside metals each face has its own zero, its vacuum level, so a change of binding energy between faces includes that of their potentials, and spectra wouldn't show it as it stands. Members can differ in their site and coverage, and their own records have the known errors."], "members": [{"member": "NH3", "note": "2p3/2 of surface Si bonded to 3 Si, and to N of the species", "r²SCAN": 0.83, "HSE06": 0.84, "PBEsol": 0.77}, {"member": "MeNH2", "note": "2p3/2 of surface Si bonded to 3 Si, and to N of the species", "r²SCAN": 0.74, "HSE06": 0.75, "PBEsol": 0.68}, {"member": "EtNH2", "note": "2p3/2 of surface Si bonded to 3 Si, and to N of the species", "r²SCAN": 0.73, "HSE06": 0.74, "PBEsol": 0.67}, {"member": "tBuNH2", "note": "2p3/2 of surface Si bonded to 3 Si, and to N of the species", "r²SCAN": 0.79, "HSE06": 0.8, "PBEsol": 0.73}, {"member": "aniline", "note": "2p3/2 of surface Si bonded to 3 Si, and to C of the species", "r²SCAN": 0.18, "HSE06": 0.19, "PBEsol": 0.18}], "agreement": {"margin": 0.1, "all methods": {"on_each_member's_sign": {"agree": 5, "disagree": 0}, "on_each_pair's_order": {"agree": 4, "disagree": 0, "too_close_to_tell": 6}}, "HSE06 against r²SCAN": {"on_each_member's_sign": {"agree": 5, "disagree": 0}, "on_each_pair's_order": {"agree": 4, "disagree": 0, "too_close_to_tell": 6}, "mean_difference": 0.01, "mean_absolute_difference_as_percent_of_the_mean_size": 1.5, "mean_absolute_difference_in_changes_between_members_as_percent_of_their_mean_size": 0.0}, "PBEsol against r²SCAN": {"on_each_member's_sign": {"agree": 5, "disagree": 0}, "on_each_pair's_order": {"agree": 4, "disagree": 0, "too_close_to_tell": 6}, "mean_difference": -0.048, "mean_absolute_difference_as_percent_of_the_mean_size": 7.3, "mean_absolute_difference_in_changes_between_members_as_percent_of_their_mean_size": 8.8}}}, {"quantity": "C 1s binding energy from the clean face's vacuum level, in eV", "methods_and_checks": ["Plane-wave PAW DFT in VASP 6.6.1, as the difference of total energies with and without a core hole, corrected on a surface for the hole's periodic images. Each functional takes the same structure, which r²SCAN+rVV10 in our DFT code relaxed, mostly from a learned potential's proposal. Each element's binding energies are tied to one measured line, so the functionals' agreement on their size shows little, and it's their changes between members that test them. The runs have a frozen core, and on our test molecules r²SCAN's 2p shifts of Al, Si, P and S were on average 6 to 7% larger than all-electron PySCF's, by up to 0.6 eV, and some metals' were off by as large a share or more. A small shift whose initial- and final-state parts nearly cancel can be off by a larger one. A member with unlike atoms of an element gives the sort that its note names. Unless the quantity names an element, that atom can be of another element from one member to the next, as the one that binds comes first. Outside metals each face has its own zero, its vacuum level, so a change of binding energy between faces includes that of their potentials, and spectra wouldn't show it as it stands. Members can differ in their site and coverage, and their own records have the known errors."], "members": [{"member": "MeNH2", "note": "1s of C in MeNH2, bonded to 3 H and N", "r²SCAN": 291.72, "HSE06": 291.73, "PBEsol": 291.55}, {"member": "EtNH2", "note": "1s of C in EtNH2, bonded to 2 H, N and C", "r²SCAN": 291.69, "HSE06": 291.72, "PBEsol": 291.58}, {"member": "tBuNH2", "note": "1s of C in tBuNH2, bonded to 3 C and N", "r²SCAN": 292.03, "HSE06": 292.09, "PBEsol": 292.02}, {"member": "aniline", "note": "1s of C in aniline, bonded to H and 2 C, and to Si of the surface", "r²SCAN": 289.78, "HSE06": 289.79, "PBEsol": 289.8}], "agreement": {"margin": 0.1, "all methods": {"on_each_member's_sign": {"agree": 4, "disagree": 0}, "on_each_pair's_order": {"agree": 5, "disagree": 0, "too_close_to_tell": 1}}, "HSE06 against r²SCAN": {"on_each_member's_sign": {"agree": 4, "disagree": 0}, "on_each_pair's_order": {"agree": 5, "disagree": 0, "too_close_to_tell": 1}, "mean_difference": 0.0275, "mean_absolute_difference_as_percent_of_the_mean_size": 0.0, "mean_absolute_difference_in_changes_between_members_as_percent_of_their_mean_size": 2.5}, "PBEsol against r²SCAN": {"on_each_member's_sign": {"agree": 4, "disagree": 0}, "on_each_pair's_order": {"agree": 5, "disagree": 0, "too_close_to_tell": 1}, "mean_difference": -0.0675, "mean_absolute_difference_as_percent_of_the_mean_size": 0.0, "mean_absolute_difference_in_changes_between_members_as_percent_of_their_mean_size": 9.9}}}]}